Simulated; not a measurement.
{"formula": "Sr2Pd6Bi", "space_group": "C2/m", "property": "electric field gradients and quadrupole couplings", "method": {"name": "r²SCAN", "program": "our DFT code", "known_error": "In our tests on 74 crystals, 83 quadrupole couplings of various elements lay typically 10% from the measured ones, and within 25% four times in five, though small ones can be far off."}, "notes": ["The gradients are for atoms at rest. Vzz is the tensor's principal value of largest size. A coupling is the size of eQVzz/h, for the isotope's tabulated quadrupole moment Q (Stone, IAEA, INDC(NDS)-0833, 2021, and for Bi arXiv:2503.19488). A site's number counts its element's sites in the structure's order. The gradients are calculated with harder PAW data than usual, which can change the gradients at elements other than Bi by about a tenth.", "Spin–orbit coupling is left out, which can move the gradients at and beside Bi. In our tests it moved some heavy elements' by next to nothing, and Bi's in Bi₂Se₃ by over half."], "caution": "Some of these results are doubtful; see the notes after them.", "values": {"sites": {"Sr": {"Vzz_1e21_V_per_m2": 1.53, "asymmetry": 0.13, "isotope": "87Sr", "quadrupole_coupling_size_MHz": 11.3, "highest_NQR_line_MHz": 1.87}, "Pd1": {"Vzz_1e21_V_per_m2": -5.51, "asymmetry": 0.79, "isotope": "105Pd", "quadrupole_coupling_size_MHz": 87.9, "highest_NQR_line_MHz": 24.1}, "Pd2": {"Vzz_1e21_V_per_m2": -7.56, "asymmetry": 0.59, "isotope": "105Pd", "quadrupole_coupling_size_MHz": 121, "highest_NQR_line_MHz": 34.2}, "Bi": {"Vzz_1e21_V_per_m2": -17.8, "asymmetry": 0.72, "Vzz_axis": "at 13° to its shortest bond (to Pd)", "isotope": "209Bi", "quadrupole_coupling_size_MHz": 182, "highest_NQR_line_MHz": 29.0}}}, "structure": {"cell": {"a": 10.265, "b": 5.869, "c": 6.41, "beta": 104.44}, "sites": [["Sr", "4i", 0.3627, 0, 0.1783], ["Pd", "4i", 0.1186, 0, 0.6685], ["Pd", "8j", 0.1444, 0.2661, 0.3246], ["Bi", "2a", 0, 0, 0]], "relaxed_in": "r²SCAN", "starting_structure": "a calculated one from the Alexandria database"}, "ground_state": {"method": "r²SCAN", "program": "our DFT code", "energy_above_hull_meV_per_atom": 45, "magnetic_order": "none"}, "notes_on_the_results": {"notes": ["By Löwdin's projections, Bi's p orbital along the axis of Vzz holds 1.12 electrons, and the two across it 1.06 each on average. These counts move charge from anions to cations, so they compare only between sites with like neighbours, and to about 0.03 electron. In our tests an imbalance of under 0.2 electron followed the gradient poorly.", "The gradient at Pd1 and Pd2 is what is left of large parts that cancel. In our repeats of gradients over 0.3 × 10²¹ V/m² that passed our other checks, our DFT code's and VASP's sizes differed by over a quarter at 3 of 36 sites of Pd and 12 of 55 of Pt.", "At Sr, Pd1 and Pd2, a coarser mesh of k-points may change the gradient by up to a quarter, or by 0.04 × 10²¹ V/m² where it is small."]}, "run_times": {"this_property": ["Our DFT code, r²SCAN single point with electric field gradients, 2 runs (9 atoms, 800 eV cutoff): 65 s (1,080 k-points) and 80 s (2,156 k-points) on 16 vCPUs (AMD EPYC).", "Our DFT code, r²SCAN single point (9 atoms, 480 k-points): 11 s on 16 vCPUs (AMD EPYC).", "Together these used 42 vCPU-minutes."]}}